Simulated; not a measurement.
{"formula": "CdZnTe2", "space_group": "P3m1", "property": "infrared spectrum", "method": {"name": "r²SCAN+rVV10, from the harmonic vibrations at Γ and the Born charges, with the response to a field in r²SCAN", "program": "dft", "known_error": "In our tests of r²SCAN on 200 measured infrared and Raman lines of 41 crystals, half of the frequencies were within 1.6% and nine in ten within 7%, soft ones worst, but no intensity was compared with a measurement."}, "notes": ["By symmetry, the optical modes are 3A1 + 3E, seen in both Raman and infrared spectra.", "Only a few kinds of bond are examined in naming a mode's motion, so it may also stretch others.", "The lines are at their harmonic, transverse frequencies. Stability away from Γ wasn't calculated. Intensities are areas, averaged over directions and for a mole of the formula as it's written. A relative one has the largest as 100. Brackets give the direction of the field that is absorbed. Only the main shares of the kinetic energy are given.", "The values leave out spin–orbit coupling.", "The remaining notes are on the crystal's structure and ground state.", "The gap in r²SCAN+rVV10 is typically 20 to 30% too narrow, by our tests.", "With spin–orbit coupling a gap in r²SCAN+rVV10 is usually too narrow, so it needn't be nearer the real one than the gap without."], "structure": {"cell": {"a": 4.434, "c": 7.355}, "sites": [["Cd", "1a", 0, 0, 0], ["Zn", "1b", "1/3", "2/3", 0.4924], ["Te", "1a", 0, 0, 0.3819], ["Te", "1b", "1/3", "2/3", 0.8508]], "relaxed_in": "r²SCAN+rVV10", "starting_structure": "a calculated one from the Alexandria database"}, "values": {"infrared_active_lines": 6, "strongest_line_cm-1": 160, "its_intensity_km_per_mol": 247, "total_intensity_km_per_mol": 506, "highest_polar_longitudinal_frequency_cm-1": 196, "lines": [{"frequency_cm-1": 32, "symmetry": "E (⊥ c)", "relative_intensity": 0, "raman_active": true, "kinetic_energy": "Te 55%, Cd 24%, Zn 21%"}, {"frequency_cm-1": 126, "symmetry": "A1 (∥ c)", "relative_intensity": 2, "raman_active": true, "kinetic_energy": "Te 56%, Cd 28%, Zn 16%"}, {"frequency_cm-1": 150, "symmetry": "E (⊥ c)", "relative_intensity": 31, "raman_active": true, "kinetic_energy": "Te 51%, Cd 48%", "motion": "stretches Cd–Te"}, {"frequency_cm-1": 152, "symmetry": "A1 (∥ c)", "relative_intensity": 30, "raman_active": true, "kinetic_energy": "Te 54%, Cd 45%", "motion": "stretches Cd–Te"}, {"frequency_cm-1": 160, "symmetry": "E (⊥ c)", "relative_intensity": 100, "raman_active": true, "kinetic_energy": "Zn 63%, Te 35%", "motion": "stretches Zn–Te"}, {"frequency_cm-1": 176, "symmetry": "A1 (∥ c)", "relative_intensity": 42, "raman_active": true, "kinetic_energy": "Zn 69%, Te 31%", "motion": "stretches Zn–Te"}]}, "ground_state": {"method": "r²SCAN+rVV10", "program": "dft", "energy_above_hull_meV_per_atom": 25, "magnetic_order": "none"}, "notes_on_the_results": {"notes": ["The Born charges, as means over directions and each element's atoms, are 2.09 for Cd, 2.07 for Zn and −2.08 for Te.", "The remaining notes are on the crystal's structure and ground state.", "Another structure of this formula, one from the Materials Project in space group I-42d, lies 22 meV per atom below the crystal."]}, "run_times": {"this_property": ["r²SCAN+rVV10 finite-difference Γ-point phonons with their ground state (4 atoms, 240 k-points): 27 s on 16 vCPUs (AMD EPYC).", "r²SCAN DFPT permittivity and Born charges with their ground state (4 atoms, 240 k-points, 756-point k-mesh for the density and further k-points of its own for the field's response): 84 s on 4 vCPUs (AMD EPYC).", "Together these used 13 vCPU-minutes."]}}